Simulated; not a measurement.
{"material": "Au(111) on Zr-ended Zr₂SnC(0001) (211 MAX structure)", "family": "metal films on ceramics with which they would react", "design": {"metal": "Au(111)", "substrate": "Zr2SnC(0001):Zr"}, "interface": "Au(111) on Zr-ended Zr₂SnC(0001) (211 MAX structure)", "metal_structure": "fcc", "model": "A clean film on a clean face, at 0 K. It is strained to a common cell with at least six of its atoms to a layer, and never to a smaller one or a multiple of that, even where the two lattices match, so it usually meets the face at many different sites. The work of adhesion is the work to part them, or twice the metal's surface energy if that is less. The contact angle follows from it by the Young–Dupré equation.", "method": "r²SCAN+rVV10 with PAW at 450 eV, in the DFT code. The learned potential PET-MAD searched for the face's reconstruction and the film's placing, and DFT relaxed the lowest that it found, with the ceramic's lower half held and the film's outer layers rigid. There is no dipole correction. Each material's crystal and surface energy, and an insulator's band edges, were calculated once beforehand, and aren't among this design's timed runs.", "check_against_measurements": {"summary": "This method failed its check. On 45 pairs that would react, changes in the work of adhesion were 1.3 J/m² from those of liquid drops, mostly read at second hand, where 0.45 was allowed and predicting none gives 0.94. Under half of the large changes had the right sign. The drops' works were divided by 0.78, for temperature. A real drop lies on the products of its reaction, while this film lies on the unreacted crystal. The angle was not scored, and the height and any barrier are unchecked.", "properties": {}}, "warnings": ["This face's ending names its highest atoms, or an ionic crystal's highest cation, which needn't make up its whole outer plane."], "caution": "Some of these results are doubtful; see the notes after them.", "work_of_adhesion_J_per_m2": 2.45, "work_to_part_J_per_m2": 3.96, "work_to_part_before_sides_relax_J_per_m2": 4.22, "work_to_part_by_PET_MAD_J_per_m2": 3.35, "given_back_as_sides_relax_J_per_m2": {"film": 0.24, "ceramic": 0.03}, "contact_angle_degrees": 0, "metal_surface_energy_J_per_m2": 1.22, "ceramic_surface_energy_mean_of_both_faces_J_per_m2": 2.14, "first_layer_above_highest_ceramic_atom_angstrom": 2.29, "first_layer_to_nearest_ceramic_atom": {"Au–Sn": {"least_angstrom": 7.4, "mean_angstrom": 7.42, "film_atoms": 9, "film_atoms_near_the_least": 9, "near_means_within_angstrom": 0.35}, "Au–Zr": {"least_angstrom": 2.76, "mean_angstrom": 2.85, "film_atoms": 9, "film_atoms_near_the_least": 9, "near_means_within_angstrom": 0.35}, "Au–C": {"least_angstrom": 3.55, "mean_angstrom": 3.73, "film_atoms": 9, "film_atoms_near_the_least": 9, "near_means_within_angstrom": 0.35}}, "in_the_top_angstrom_of_a_cell_of_the_bare_face": "1 Zr", "area_angstrom2": 68.7, "film_principal_strains": [0.0237, 0.0237], "angle_as_laid_between_film_shortest_in_plane_bond_and_face_shortest_repeat_degrees": 19.1, "k_mesh": [3, 3, 1], "crystals": ["Zr₂SnC is indexed in P63/mmc, with a = 3.366 Å, c = 14.620 Å, as DFT relaxed it. It started from the Materials Project's entry mp-4613, which PET-MAD relaxed first."], "structure_relaxed_by_PET_MAD": {"cell_angstrom": [[1.683, -8.744, 0.0], [8.414, -2.915, 0.0], [0.0, 0.0, 32.942]], "elements": ["Sn", "Sn", "Sn", "Sn", "Sn", "Sn", "Sn", "Zr", "Zr", "Zr", "Zr", "Zr", "Zr", "Zr", "C", "C", "C", "C", "C", "C", "C", "Zr", "Zr", "Zr", "Zr", "Zr", "Zr", "Zr", "Sn", "Sn", "Sn", "Sn", "Sn", "Sn", "Sn", "Zr", "Zr", "Zr", "Zr", "Zr", "Zr", "Zr", "C", "C", "C", "C", "C", "C", "C", "Zr", "Zr", "Zr", "Zr", "Zr", "Zr", "Zr", "Au", "Au", "Au", "Au", "Au", "Au", "Au", "Au", "Au", "Au", "Au", "Au", "Au", "Au", "Au", "Au", "Au", "Au", "Au", "Au", "Au", "Au", "Au", "Au", "Au", "Au", "Au", "Au", "Au", "Au", "Au", "Au", "Au", "Au", "Au", "Au"], "positions_angstrom": [[5.048, -6.799, 5.5], [1.682, -6.799, 5.5], [3.365, -3.885, 5.5], [8.414, -6.799, 5.5], [1.682, -0.97, 5.5], [6.731, -3.885, 5.5], [6.731, -9.714, 5.5], [6.731, -7.773, 8.073], [3.366, -7.773, 8.073], [5.048, -4.858, 8.073], [1.683, -4.858, 8.073], [3.366, -1.944, 8.073], [8.414, -4.858, 8.073], [8.414, -10.687, 8.073], [8.414, -8.744, 9.316], [5.048, -8.744, 9.316], [6.731, -5.829, 9.316], [3.365, -5.829, 9.316], [5.048, -2.914, 9.316], [1.683, -2.914, 9.316], [8.414, -2.914, 9.316], [5.048, -6.801, 10.563], [1.683, -6.801, 10.563], [3.366, -3.886, 10.563], [8.414, -6.801, 10.563], [1.683, -0.972, 10.563], [6.731, -3.886, 10.563], [6.731, -9.715, 10.563], [6.73, -7.774, 12.987], [3.377, -7.778, 12.991], [5.056, -4.862, 12.991], [1.69, -4.865, 12.991], [3.378, -1.959, 12.987], [8.424, -4.863, 12.984], [8.43, -10.685, 12.986], [5.046, -6.784, 15.438], [1.697, -6.793, 15.438], [3.364, -3.889, 15.438], [8.405, -6.798, 15.421], [1.698, -0.972, 15.421], [6.736, -3.866, 15.421], [6.735, -9.707, 15.426], [8.413, -8.74, 16.633], [5.056, -8.741, 16.635], [6.717, -5.805, 16.646], [3.37, -5.825, 16.695], [5.053, -2.903, 16.633], [1.682, -2.934, 16.645], [8.443, -2.903, 16.644], [6.725, -7.75, 17.924], [3.408, -7.794, 17.934], [5.056, -4.801, 17.933], [1.642, -4.872, 17.934], [3.362, -1.951, 17.924], [8.418, -4.85, 17.88], [8.434, -10.68, 17.922], [9.28, -12.224, 20.266], [6.756, -11.313, 20.207], [11.703, -13.556, 20.267], [8.126, -8.891, 20.2], [5.342, -8.916, 20.206], [10.625, -9.818, 20.262], [9.341, -14.993, 20.267], [6.59, -15.029, 20.26], [13.115, -15.919, 20.254], [10.107, -13.593, 22.734], [7.324, -12.669, 22.666], [12.954, -14.541, 22.737], [9.506, -10.656, 22.739], [6.742, -9.707, 22.688], [12.3, -11.645, 22.667], [10.7, -16.465, 22.663], [7.866, -15.584, 22.739], [13.475, -17.478, 22.727], [11.226, -14.889, 25.075], [8.422, -13.917, 25.075], [5.617, -12.946, 25.075], [10.666, -11.974, 25.075], [7.861, -11.003, 25.075], [5.056, -10.031, 25.075], [10.105, -9.06, 25.075], [7.3, -8.088, 25.075], [4.496, -7.117, 25.075], [8.983, -12.298, 27.442], [6.178, -11.327, 27.442], [11.788, -13.27, 27.442], [8.422, -9.384, 27.442], [5.617, -8.412, 27.442], [11.227, -10.355, 27.442], [9.544, -15.213, 27.442], [6.739, -14.241, 27.442], [12.348, -16.184, 27.442]]}, "structure_relaxed_by_DFT": {"cell_angstrom": [[1.683, -8.744, 0.0], [8.414, -2.915, 0.0], [0.0, 0.0, 32.942]], "elements": ["Sn", "Sn", "Sn", "Sn", "Sn", "Sn", "Sn", "Zr", "Zr", "Zr", "Zr", "Zr", "Zr", "Zr", "C", "C", "C", "C", "C", "C", "C", "Zr", "Zr", "Zr", "Zr", "Zr", "Zr", "Zr", "Sn", "Sn", "Sn", "Sn", "Sn", "Sn", "Sn", "Zr", "Zr", "Zr", "Zr", "Zr", "Zr", "Zr", "C", "C", "C", "C", "C", "C", "C", "Zr", "Zr", "Zr", "Zr", "Zr", "Zr", "Zr", "Au", "Au", "Au", "Au", "Au", "Au", "Au", "Au", "Au", "Au", "Au", "Au", "Au", "Au", "Au", "Au", "Au", "Au", "Au", "Au", "Au", "Au", "Au", "Au", "Au", "Au", "Au", "Au", "Au", "Au", "Au", "Au", "Au", "Au", "Au", "Au"], "positions_angstrom": [[5.048, -6.799, 5.5], [1.682, -6.799, 5.5], [3.365, -3.885, 5.5], [8.414, -6.799, 5.5], [1.682, -0.97, 5.5], [6.731, -3.885, 5.5], [6.731, -9.714, 5.5], [6.731, -7.773, 8.073], [3.366, -7.773, 8.073], [5.048, -4.858, 8.073], [1.683, -4.858, 8.073], [3.366, -1.944, 8.073], [8.414, -4.858, 8.073], [8.414, -10.687, 8.073], [8.414, -8.744, 9.316], [5.048, -8.744, 9.316], [6.731, -5.829, 9.316], [3.365, -5.829, 9.316], [5.048, -2.914, 9.316], [1.683, -2.914, 9.316], [8.414, -2.914, 9.316], [5.048, -6.801, 10.563], [1.683, -6.801, 10.563], [3.366, -3.886, 10.563], [8.414, -6.801, 10.563], [1.683, -0.972, 10.563], [6.731, -3.886, 10.563], [6.731, -9.715, 10.563], [6.712, -7.758, 12.975], [3.362, -7.76, 12.98], [5.04, -4.846, 12.98], [1.678, -4.85, 12.98], [3.362, -1.946, 12.975], [8.408, -4.847, 12.972], [8.419, -10.667, 12.975], [5.043, -6.784, 15.419], [1.704, -6.796, 15.419], [3.363, -3.898, 15.419], [8.409, -6.802, 15.398], [1.695, -0.974, 15.398], [6.737, -3.873, 15.398], [6.736, -9.712, 15.399], [8.408, -8.74, 16.626], [5.058, -8.75, 16.626], [6.72, -5.807, 16.643], [3.37, -5.826, 16.702], [5.058, -2.902, 16.626], [1.678, -2.935, 16.643], [8.443, -2.907, 16.644], [6.72, -7.747, 17.892], [3.42, -7.805, 17.933], [5.059, -4.794, 17.932], [1.632, -4.879, 17.932], [3.359, -1.965, 17.892], [8.418, -4.855, 17.861], [8.446, -10.681, 17.892], [9.274, -12.238, 20.258], [6.76, -11.311, 20.162], [11.693, -13.56, 20.258], [8.108, -8.891, 20.162], [5.34, -8.935, 20.162], [10.605, -9.82, 20.238], [9.338, -14.995, 20.258], [6.576, -15.052, 20.237], [13.12, -15.924, 20.238], [10.103, -13.596, 22.676], [7.321, -12.678, 22.583], [12.952, -14.536, 22.672], [9.492, -10.659, 22.673], [6.737, -9.71, 22.617], [12.289, -11.645, 22.583], [10.699, -16.465, 22.584], [7.864, -15.593, 22.672], [13.468, -17.482, 22.649], [11.227, -14.89, 24.935], [8.422, -13.918, 24.935], [5.618, -12.946, 24.935], [10.666, -11.975, 24.935], [7.862, -11.003, 24.935], [5.057, -10.032, 24.935], [10.105, -9.06, 24.935], [7.301, -8.089, 24.935], [4.496, -7.117, 24.935], [8.983, -12.299, 27.303], [6.179, -11.327, 27.303], [11.788, -13.27, 27.303], [8.422, -9.384, 27.303], [5.618, -8.413, 27.303], [11.227, -10.356, 27.303], [9.544, -15.213, 27.303], [6.74, -14.242, 27.303], [12.349, -16.185, 27.303]]}, "work_of_adhesion_is_capped": "The calculated work to part is larger than the metal's own work of cohesion, so the work of adhesion is the latter. The work to part is the interface's, and a margin of under about 0.1 J/m² doesn't settle which would break first.", "notes_on_the_results": {"warnings": ["The first layer's atoms have moved sideways against one another by 0.6 Å in rms, so that layer has turned or rearranged under the rest of the film, and the results are for that structure. In PET-MAD this placing takes 3.35 J/m² to part, against a median of 3.33 for all 16.", "By PET-MAD's energies of known phases, these two would react, by 0.10 eV an atom. This is their contact before any new phase has grown."]}, "run_times": ["search of a film's placings with PET-MAD (92 atoms): 56 s on 16 vCPUs (AMD EPYC).", "r²SCAN+rVV10 relaxation of a slab, 5 runs (36 to 92 atoms): 35 to 418 s each on 16 vCPUs (Intel Xeon)."]}